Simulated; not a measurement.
{"formula": "ZnCoF4", "space_group": "P2_1/c", "property": "effective masses", "method": {"name": "r²SCAN+U without spin–orbit coupling or phonons, as the bare bands' conductivity masses, averaged over each edge's carriers at 300 K", "program": "The DFT code and BoltzTraP2 26.3.1"}, "notes": ["A carrier's mass is the harmonic mean over directions.", "The distance to the next band is the least at one k-point, among the states within 0.1 eV of the edge.", "The moments are held in their order, which a real crystal may have lost at 300 K. Another order, even of nearly the same energy, can halve or double a heavy mass.", "Values are capped at 50 mₑ. A heavier mass is only rough, and the interpolation's noise can make it far too light.", "These masses can depend strongly on the U, and with the same U two codes differed by a quarter in one of our tests. Real carriers in such a crystal may hop as small polarons, which are left out.", "The remaining notes are on the crystal's structure and ground state.", "In our tests on five chlorides and bromides, the gap in r²SCAN with a U was up to 1.5 eV too narrow. We have tested no fluoride, whose gap may be several eV too narrow.", "r²SCAN+U can choose the wrong magnetic order, or give one to a crystal that really has none."], "caution": "Some of these results are doubtful; see the notes after them.", "structure": {"cell": {"a": 5.661, "b": 4.698, "c": 5.655, "beta": 112.05}, "sites": [["Zn", "2a", 0, 0, 0], ["Co", "2d", 0.5, 0, 0.5], ["F", "4e", 0.1506, 0.197, 0.345], ["F", "4e", 0.3464, 0.6944, 0.6485]], "relaxed_in": "r²SCAN+U (U = 2.3 eV on Co)", "starting_structure": "a calculated one from the Alexandria database"}, "values": {"electron_mass_mₑ": 0.49, "electron_masses_by_direction_mₑ": {"at 2° from [101]": 0.47, "across that direction": 0.5}, "electron_density_of_states_mass_mₑ": 0.49, "effective_density_of_conduction_states_at_300_K_per_cm3": 8.5e+18, "distance_to_the_next_conduction_band_of_its_spin_eV": 0.22, "hole_mass_mₑ": 18, "hole_masses_by_direction_mₑ": {"along c": 12, "along b": 12, "normal to the bc plane": "over 50"}, "hole_density_of_states_mass_mₑ": 19, "effective_density_of_valence_states_at_300_K_per_cm3": 2.1e+21, "distance_to_the_next_valence_band_of_its_spin_eV": 0.0}, "ground_state": {"method": "r²SCAN+U", "program": "dft", "energy_above_hull_meV_per_atom": 0, "magnetic_order": "antiferromagnetic"}, "notes_on_the_results": {"notes": ["Holes: 12.0 mₑ along c, 12.0 along b and 910 normal to the bc plane, with a harmonic mean of 17.8. Their density-of-states mass, with all bands and valleys, is 19.1 mₑ. At the edge's own wavevector, the next band of its spin lies 0.01 eV lower. Among the states within 0.1 eV of the edge, that vertical distance falls to zero.", "The magnetic cell is twice as large as the crystal's primitive cell. That folds the bands, so the next band can be the same one, brought from another wavevector."], "on_the_method": {"known_error": "We have no test on magnets or on bands as narrow as its holes', whose masses depend strongly on the functional and the U, and whose real carriers often hop as small polarons."}}, "run_times": {"this_property": ["r²SCAN+U single point with band energies, 5 runs (24 atoms, 128 k-points, spin-polarised): from 24 s (bands at 64 k-points) to 65 s (bands at 320 k-points) on 16 vCPUs (AMD EPYC), summing to 4.2 min.", "BoltzTraP2, band interpolation and Boltzmann transport (24 atoms, 14 bands, 551 irreducible k-points): 7 s on 4 vCPUs (Intel Xeon).", "Together these used 67 vCPU-minutes."]}}